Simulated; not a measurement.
{"formula": "Rb3Rh2O6", "space_group": "R-3", "property": "band gap", "method": {"name": "HSE06, without phonons or spin–orbit coupling", "program": "dft", "known_error": "In our one test on a magnet of a 4d or 5d metal HSE06's gap was about 2 eV wider than the measured one, and in 44 magnetic insulators of 3d metals it missed by 0.7 eV on average."}, "notes": ["An atomic sphere holds only a third to three quarters of a 4d or 5d ion's spin.", "Coordinates of k are in the reciprocal axes of the conventional cell.", "The remaining notes are on the crystal's structure and ground state.", "Without a U, r²SCAN can turn an insulating oxide or halide with moments into a metal.", "r²SCAN can give a metal moments that are too large, or that the real one lacks, and can choose the wrong order."], "caution": "Some of these results are doubtful; see the notes after them.", "structure": {"cell": {"a": 11.283, "c": 10.486}, "sites": [["Rb", "18f", 0.0267, 0.3976, 0.3334], ["Rh", "3a", 0, 0, 0], ["Rh", "3b", 0, 0, 0.5], ["Rh", "6c", 0, 0, 0.2498], ["O", "18f", 0.0213, 0.1423, 0.3763], ["O", "18f", 0.0319, 0.1453, 0.8747]], "relaxed_in": "r²SCAN", "starting_structure": "a guess, made by putting other elements into another crystal's structure, and relaxing or resizing it with learned potentials"}, "values": {"band_gap_eV": 0.45, "gap_type": "direct", "valence_top_at": "zone-boundary point k = (0.5, 0.5, 0)", "conduction_bottom_at": "zone-boundary point k = (0.5, 0.5, 0)", "least_direct_gap_eV": 0.45, "sizes_of_the_largest_moments_within_atomic_spheres_μB": {"Rh": 0.85, "O": 0.2}}, "ground_state": {"method": "r²SCAN", "program": "dft", "energy_above_hull_meV_per_atom": 0, "band_gap_eV": 0.0, "magnetic_order": "ferromagnetic", "kind_of_order_is_decided_in_this_method": false}, "notes_on_the_results": {"notes": ["Both edges belong to the minority spin.", "HSE06 can hold up moments and open a false gap in a compound of a 4d or 5d metal that is really a metal, as many ruthenates and molybdates are.", "The remaining notes are on the crystal's structure and ground state.", "The magnetic order is undecided, since an order that lay near or below parallel spins in rougher runs has no final run on this structure.", "A distortion to a lower symmetry shifts atoms by up to 0.03 Å, which is averaged out in the structure that is given.", "The ground state leaves out spin–orbit coupling, which is strong on Rh, and can change or remove the moments, and with them the order and any gap."]}, "run_times": {"this_property": ["HSE06 single point with band energies, 2 runs (22 atoms, 54 k-points, spin-polarised): 4.6 min (bands at 7 k-points) and 8.2 min (bands at 10 k-points) on 16 vCPUs (Intel Xeon).", "HSE06 single point with band energies (22 atoms, 54 k-points, bands at 10 k-points, spin-polarised): 4.3 min on 32 vCPUs (Intel Xeon).", "PBEsol+U single point, 7 runs (22 atoms, 2×2×2 k-mesh, spin-polarised): 6 to 17 s each on 4 vCPUs, summing to 68 s.", "PBEsol+U search for the lowest filling of the orbitals (22 atoms, 2×2×2 k-mesh, spin-polarised, light settings): 5.5 min on 4 vCPUs (AMD EPYC).", "Together these used 6.2 vCPU-hours."]}}